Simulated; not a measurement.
{"formula": "CaNiCu11", "space_group": "C2/m", "property": "relaxed structure and formation energy", "method": {"name": "r²SCAN", "program": "dft", "known_error": "On alloys and other crystals with few anions or none in our tests, it missed measured formation enthalpies by 0.05 eV per atom and volumes by 1.5% on average. Its competing phases and elements may have used any of our builds. Put on one zero, their energies agreed within 0.13 meV per atom in nine of ten, but about one magnetic run in fifty ended in another state."}, "notes": ["A learned potential took the relaxation's first steps, and DFT finished it. No distortion of lower symmetry was looked for, except any that an order of spins or orbitals brings, so the crystal may be unstable against one.", "The hull is built from a list of measured and predicted phases of these elements, in the same method. Most of those were relaxed by a learned potential and then loosely by DFT, which in a few left the potential's cell as it was.", "In our tests the cohesive energies of 22 transition metals missed by 0.4 eV per atom on average, and a compound carries its elements' errors in proportion.", "The states at the Fermi level are averaged over about 0.1 eV.", "A label such as Cu1 counts that element's sites, in the structure's order.", "The formation energy is relative to fcc Ca, ferromagnetic fcc Ni and fcc Cu.", "Our list of phases has no other structure of this formula, so none was compared."], "structure": {"cell": {"a": 4.775, "b": 11.815, "c": 6.361, "beta": 111.36}, "sites": [["Ca", "2a", 0, 0, 0], ["Ni", "2c", 0, 0, 0.5], ["Cu", "2d", 0, 0.5, 0.5], ["Cu", "4e", 0.25, 0.25, 0], ["Cu", "8j", 0.1147, 0.387, 0.2276], ["Cu", "8j", 0.1702, 0.1769, 0.3573]], "relaxed_in": "r²SCAN", "before_relaxation": {"source": "a calculated one from the Alexandria database", "space_group": "C2/m", "cell": {"a": 4.816, "b": 11.966, "c": 6.45, "beta": 110.87}, "sites": [["Ca", "2a", 0, 0, 0], ["Ni", "2c", 0, 0, 0.5], ["Cu", "2d", 0, 0.5, 0.5], ["Cu", "4e", 0.25, 0.25, 0], ["Cu", "8j", 0.1141, 0.3876, 0.2268], ["Cu", "8j", 0.1687, 0.1767, 0.3568]]}}, "values": {"formation_energy_eV_per_atom": -0.028, "energy_above_hull_meV_per_atom": 26, "cohesive_energy_eV_per_atom": 3.84, "band_gap_eV": 0.0, "states_at_fermi_level_per_eV_per_atom": 0.36, "unenhanced_sommerfeld_coefficient_mJ_per_K2_per_mol_of_atoms": 0.86, "density_g_per_cm3": 7.93, "volume_Å3_per_atom": 12.86, "magnetic_order": "none", "dimensions_of_bonding": 3, "is_polar": false, "nearest_neighbours_Å": {"Cu–Cu": 2.39, "Ni–Cu": 2.39, "Ca–Cu": 2.97}, "neighbours": {"Ca": "18 Cu at 2.97 to 3.21 Å and 2 Ni at 3.18 Å", "Ni": "10 Cu (2 at 2.39, 4 at 2.42 and 4 at 2.53 Å) and 2 Ca at 3.18 Å [icosahedron]", "Cu1": "2 Ni at 2.39 Å, 8 Cu (4 at 2.40 and 4 at 2.57 Å) and 2 Ca at 3.21 Å [icosahedron]", "Cu2": "10 Cu at 2.39 to 2.59 Å and 2 Ca at 3.19 Å [icosahedron]", "Cu3": "9 Cu at 2.40 to 2.70 Å, 1 Ni at 2.42 Å and 2 Ca at 3.03 and 3.07 Å [distorted icosahedron]", "Cu4": "12 Cu at 2.42 to 3.01 Å, 1 Ni at 2.53 Å and 1 Ca at 2.97 Å"}, "lowest_mixture_of_other_formulas": [{"formula": "Cu", "share_of_atoms": 0.538}, {"formula": "CaNiCu4", "space_group": "P-6m2", "share_of_atoms": 0.462, "formation_energy_eV_per_atom": -0.116, "structure_is_by_analogy": true}], "energy_above_that_mixture_meV_per_atom": 26}, "notes_on_the_results": {"notes": ["The relaxed crystal is itself among the listed phases, one from Alexandria.", "No lower state came from starting with parallel or opposed spins."]}, "run_times": {"relaxation_and_ground_state": ["The learned potential PET-OMat, first guess at the structure, which DFT may not use (13 atoms): 9 s on 4 vCPUs (AMD EPYC).", "r²SCAN single point, 5 runs (13 atoms): from 27 s (48 k-points, spin-polarised) to 52 s (270 k-points, light settings) on 4 vCPUs (Intel Xeon), summing to 3.5 min.", "r²SCAN single point, 8 runs: from 9 s (13 atoms, 240 k-points, spin-polarised, light settings) to 1.9 min (26 atoms, 120 k-points, spin-polarised, light settings) on 16 vCPUs, summing to 5.8 min.", "r²SCAN relaxation, 2 runs (13 atoms): 33 s (240 k-points, 5 steps) and 44 s (640 k-points, 4 steps) on 16 vCPUs (Intel Xeon).", "r²SCAN single point with band energies (13 atoms, 324 k-points, bands at 419 k-points): 46 s on 16 vCPUs (Intel Xeon).", "Together these used 2.4 vCPU-hours."]}}